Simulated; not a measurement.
{"formula": "BaScNpO6", "space_group": "P-31c", "property": "spin–orbit splittings at the band edges", "method": {"name": "r²SCAN with spin–orbit coupling", "program": "dft", "known_error": "In our tests on 11 semiconductors with no atom heavier than tellurium, r²SCAN's split-off energies were typically 5% under the measured ones (in Carrier and Wei, arXiv:cond-mat/0403409), while its gaps are usually too narrow, and its spin splittings have had only one test against measurement (Sakano et al., arXiv:1205.3005)."}, "notes": ["The bands, and so the gap, were made self-consistent with spin–orbit coupling, with no atom moved.", "The crystal has an inversion, which with time reversal keeps every level twofold, so no band's spins are split.", "Coordinates of k are in the reciprocal axes of the conventional cell.", "The remaining notes are on the crystal's structure and ground state.", "Where empty 5f levels set the gap, that in r²SCAN can be far narrower than a hybrid functional's, and we haven't tested it against measurement.", "With spin–orbit coupling a gap in r²SCAN is usually too narrow, so it needn't be nearer the real one than the gap without."], "structure": {"cell": {"a": 5.575, "c": 11.174}, "sites": [["Ba", "2b", 0, 0, 0], ["Sc", "2c", "1/3", "2/3", 0.25], ["Np", "2d", "2/3", "1/3", 0.25], ["O", "12i", 0.0126, 0.3872, 0.6516]], "relaxed_in": "r²SCAN", "starting_structure": "a calculated one from the Alexandria database"}, "values": {"r²SCAN_gap_without_the_coupling_eV": 1.48, "r²SCAN_gap_with_the_coupling_eV": 1.2, "valence_top_at": "near k = (0.67, −0.33, 0.06)", "conduction_bottom_at": "Γ", "valence_spin_splitting_meV": 0, "valence_spin_splitting_coefficient_α_eV_Å": 0, "conduction_spin_splitting_meV": 0, "conduction_spin_splitting_coefficient_α_eV_Å": 0}, "ground_state": {"method": "r²SCAN", "program": "dft", "energy_above_hull_meV_per_atom": 76, "magnetic_order": "none"}, "notes_on_the_results": {"notes": ["Without the coupling, neither edge is a threefold level that lies clear of the other bands, so no split-off energy is given."]}, "run_times": {"this_property": ["r²SCAN+SOC single point with band energies (18 atoms, 32 k-points, with a search for the band edges over many further k-points): 4.7 min on 16 vCPUs (Intel Xeon)."]}}